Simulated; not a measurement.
{"formula": "Eu11Zn6Sb12", "space_group": "C2/m", "property": "Mössbauer parameters", "of": {"nucleus": "121Sb"}, "method": {"name": "r²SCAN+rVV10", "program": "dft", "known_error": "In our tests its isomer shifts missed 16 measured ones by 0.5 mm/s on average, and its quadrupole couplings missed 83 measured ones of various elements, three of them Sb's, by 10% in the median."}, "notes": ["The parameters are for atoms at rest. Velocities are for the γ ray of 37.13 keV. The coupling is eQVzz, for the ground level's tabulated quadrupole moment Q of −543 mb (Stone, IAEA, INDC(NDS)-0833, 2021). A site's number counts its element's sites in the structure's order.", "The hyperfine field rests on the calculated magnetic order, leaves out its orbital and dipolar parts, and isn't given as a value. At Sb in Pd₂MnSb it was 15% too large (Phys. Rev. C 13, OSTI 7362589).", "The isomer shift is against InSb, from the density at the nucleus by a straight line that is fitted to the measured shifts of 16 sites. In our tests that line put InSb itself at +0.47 mm/s, and not at zero. How well it ranks similar crystals hasn't been tested.", "Spin–orbit coupling is left out, which can move the gradients at and beside Eu and Sb. In our tests it moved some heavy elements' by next to nothing, and Bi's in Bi₂Se₃ by over half.", "The gradients are those of the magnetic state, whose order, uneven filling of the orbitals or slight distortion can give a site a gradient or an asymmetry that the structure's symmetry forbids.", "Where the asymmetry is near 1, the signs and Vzz's axis say little.", "The remaining notes are on the crystal's structure and ground state.", "r²SCAN can make the volume of a compound of divalent Eu 5% too small."], "caution": "The crystal's structure or ground state is in some doubt; see the notes after the results.", "values": {"sites": {"Sb1": {"isomer_shift_mm_per_s": 1.13, "quadrupole_coupling_mm_per_s": 10.09, "Vzz_1e21_V_per_m2": -23.0, "asymmetry": 0.41, "Vzz_axis": "at 89° to its shortest bond (to Zn)", "contact_hyperfine_field_T": null}, "Sb2": {"isomer_shift_mm_per_s": 1.1, "quadrupole_coupling_mm_per_s": 8.11, "Vzz_1e21_V_per_m2": -18.5, "asymmetry": 0.13, "Vzz_axis": "at 80° to its shortest bond (to Zn)", "contact_hyperfine_field_T": null}, "Sb3": {"isomer_shift_mm_per_s": 1.27, "quadrupole_coupling_mm_per_s": -7.65, "Vzz_1e21_V_per_m2": 17.5, "asymmetry": 0.47, "Vzz_axis": "towards a neighbouring Zn", "contact_hyperfine_field_T": null}, "Sb4": {"isomer_shift_mm_per_s": 1.15, "quadrupole_coupling_mm_per_s": 8.23, "Vzz_1e21_V_per_m2": -18.8, "asymmetry": 0.52, "Vzz_axis": "along a", "contact_hyperfine_field_T": null}, "Sb5": {"isomer_shift_mm_per_s": 1.16, "quadrupole_coupling_mm_per_s": 8.19, "Vzz_1e21_V_per_m2": -18.7, "asymmetry": 0.75, "Vzz_axis": "along b", "contact_hyperfine_field_T": null}, "Sb6": {"isomer_shift_mm_per_s": 0.59, "quadrupole_coupling_mm_per_s": 13.01, "Vzz_1e21_V_per_m2": -29.7, "asymmetry": 0.86, "Vzz_axis": "along b", "contact_hyperfine_field_T": null}}, "mean_isomer_shift_mm_per_s": 1.07}, "structure": {"cell": {"a": 31.72, "b": 4.558, "c": 12.159, "beta": 109.95}, "sites": [["Eu", "2a", 0, 0, 0], ["Eu", "4i", 0.0191, 0, 0.6766], ["Eu", "4i", 0.115, 0, 0.5106], ["Eu", "4i", 0.1256, 0, 0.0198], ["Eu", "4i", 0.1994, 0, 0.3453], ["Eu", "4i", 0.2802, 0, 0.1393], ["Zn", "4i", 0.2186, 0, 0.6702], ["Zn", "4i", 0.4007, 0, 0.2561], ["Zn", "4i", 0.4546, 0, 0.75], ["Sb", "4i", 0.0864, 0, 0.2355], ["Sb", "4i", 0.1466, 0, 0.7842], ["Sb", "4i", 0.2949, 0, 0.8596], ["Sb", "4i", 0.3072, 0, 0.4599], ["Sb", "4i", 0.4533, 0, 0.1186], ["Sb", "4i", 0.4545, 0, 0.4977]], "relaxed_in": "r²SCAN+rVV10", "starting_structure": "a calculated one from the Materials Project"}, "ground_state": {"method": "r²SCAN+rVV10", "program": "dft", "energy_above_hull_meV_per_atom": 0, "magnetic_order": "ferromagnetic", "kind_of_order_is_decided_in_this_method": false}, "notes_on_the_results": {"notes": ["At Sb1 the calculation gives a contact hyperfine field of −18.7 T, counted as positive along the crystal's net spin moment.", "At Sb2 the calculation gives a contact hyperfine field of −18.8 T, counted as positive along the crystal's net spin moment.", "At Sb3 the calculation gives a contact hyperfine field of −23.1 T, counted as positive along the crystal's net spin moment.", "At Sb4 the calculation gives a contact hyperfine field of −17.6 T, counted as positive along the crystal's net spin moment.", "At Sb5 the calculation gives a contact hyperfine field of −21.5 T, counted as positive along the crystal's net spin moment.", "At Sb6 the calculation gives a contact hyperfine field of −17.2 T, counted as positive along the crystal's net spin moment.", "By Löwdin's projections, Sb1's valence shell holds 1.56 s and 4.08 p electrons, of which the p orbital along the axis of Vzz holds 1.44 electrons, and the two across it 1.32 each on average; Sb4's valence shell holds 1.53 s and 4.01 p electrons, of which the p orbital along the axis of Vzz holds 1.41 electrons, and the two across it 1.30 each on average; Sb6's valence shell holds 1.51 s and 3.73 p electrons, of which the p orbital along the axis of Vzz holds 1.37 electrons, and the two across it 1.18 each on average. These counts move charge from anions to cations, so they compare only between sites with like neighbours, and to about 0.03 electron. In our tests an imbalance of under 0.2 electron followed the gradient poorly. In a few test crystals an s electron was worth about −19 mm/s of shift, and a p electron +1.", "The remaining notes are on the crystal's structure and ground state.", "The magnetic order is undecided, since the lowest states are too close to rank with confidence.", "r²SCAN puts europium's filled 4f states too high, which often closes a gap, and then makes its magnetic order unreliable. In that functional the crystal's electrons nearly fill whole bands, so the real one may well be a semiconductor.", "Spin–orbit coupling takes the ground state's density of states at the Fermi level from 0.17 to 0.43 per eV per atom.", "r²SCAN+rVV10 can choose the wrong magnetic order in a metal."]}, "run_times": {"this_property": ["r²SCAN+rVV10 single point with electric field gradients, 2 runs (29 atoms, spin-polarised): 3.1 min (80 k-points) and 11 min (160 k-points) on 16 vCPUs.", "r²SCAN+rVV10 single point (29 atoms, 160 k-points, spin-polarised): 9.3 min on 16 vCPUs (AMD EPYC).", "Together these used 6.2 vCPU-hours."]}}